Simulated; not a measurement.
{"formula": "Ca2Ta2VO8", "space_group": "C2/c", "property": "band gap", "method": {"name": "HSE06, without phonons or spin–orbit coupling, but for the values that name the coupling", "program": "dft", "known_error": "In our tests on seven magnetic oxides of Ti or V, HSE06's gap was 0.9 to 2.2 eV wider than the measured one."}, "notes": ["HSE06's band edges were sought on its k-mesh, at points where the ground state's bands lie at or near their edges, and where its own levels pointed to a narrower gap. So a place that symmetry doesn't fix is usually taken from those bands, and is only rough.", "Excitations within a partly filled d shell can absorb light far below this gap.", "That is with the moments along c, and is only an estimate, since a magnet's band edges may be other states in the two methods.", "Coordinates of k are in the reciprocal axes of the conventional cell.", "The remaining notes are on the crystal's structure and ground state.", "r²SCAN+U can choose the wrong magnetic order, or give one to a crystal that really has none."], "caution": "The crystal's structure or ground state is in some doubt; see the notes after the results.", "values": {"band_gap_eV": 2.7, "gap_type": "indirect", "valence_top_at": "zone-boundary point k = (0.5, 0.5, −0.5)", "conduction_bottom_at": "near k = (0.36, 0, −0.3)", "least_direct_gap_eV": 2.74, "least_direct_gap_at": "near k = (0.01, 0.46, 0.43)", "band_gap_with_spin_orbit_eV": 2.68, "sizes_of_the_largest_moments_within_atomic_spheres_μB": {"V": 2.24}}, "structure": {"cell": {"a": 18.749, "b": 6.277, "c": 5.441, "beta": 90.88}, "sites": [["Ca", "8f", 0.2079, 0.1807, 0.2454], ["Ta", "8f", 0.1114, 0.3504, 0.7615], ["V", "4e", 0, 0.1267, 0.25], ["O", "8f", 0.0575, 0.1473, 0.5918], ["O", "8f", 0.0694, 0.3732, 0.0968], ["O", "8f", 0.1816, 0.4419, 0.5047], ["O", "8f", 0.1845, 0.1514, 0.8457]], "relaxed_in": "r²SCAN+U (U = 1 eV on V)", "starting_structure": "a calculated one from the Materials Project"}, "ground_state": {"method": "r²SCAN+U", "program": "dft", "energy_above_hull_meV_per_atom": 95, "band_gap_eV": 1.88, "band_gap_with_spin_orbit_eV": 1.86, "magnetic_order": "antiferromagnetic"}, "notes_on_the_results": {"notes": ["The gap with spin–orbit coupling is HSE06's, less the 0.02 eV that the coupling takes from the gap in r²SCAN+U on this structure.", "The remaining notes are on the crystal's structure and ground state.", "The lowest calculated mixture of competing phases rests on the fitted energy of V, with which that metal's compounds are usually off by 0.1 eV for each of its atoms, and seldom by over 0.3. Alloys and other metal-rich compounds of V are left out in r²SCAN+U, and one of them might lower the mixture."]}, "run_times": {"this_property": ["HSE06 single point with band energies (26 atoms, 24 k-points, bands at 6 k-points, spin-polarised): 1.7 min on 16 vCPUs (AMD EPYC)."]}}